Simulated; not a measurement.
{"formula": "La6Ir2In", "space_group": "C2/m", "property": "plasma frequency and Fermi velocity", "method": {"name": "r²SCAN", "program": "The DFT code and BoltzTraP2 26.3.1", "known_error": "In our tests on 28 metals, its plasma frequencies missed the measured ones by 13% in the median and were mostly too high, most of all in the magnets Fe and FeSn, at 1.7 and 2.6 times the measured."}, "notes": ["BoltzTraP2 interpolated the bands from 1640 irreducible k-points. The sums over the Fermi surface are at 300 K, without spin–orbit coupling. The plasma frequency is Drude's, unscreened. All electrons are taken to have one mean free path λ, which isn't calculated. Correlations that make electrons heavier are left out."], "values": {"plasma_frequency_eV": 2.53, "rms_fermi_velocity_1e5_m_per_s": 3.26, "resistivity_times_mean_free_path_1e-16_ohm_m2": 26.8, "lowest_plasma_frequency_eV": 2.24, "highest_plasma_frequency_eV": 2.77, "resistivity_times_mean_free_path_along_best_axis_1e-16_ohm_m2": 22.4, "resistivity_times_mean_free_path_along_worst_axis_1e-16_ohm_m2": 33.0}, "structure": {"cell": {"a": 11.337, "b": 5.033, "c": 9.502, "beta": 96.17}, "sites": [["La", "4i", 0.0913, 0, 0.3602], ["La", "4i", 0.2998, 0, 0.8952], ["La", "4i", 0.39, 0, 0.3279], ["Ir", "4i", 0.2565, 0, 0.6162], ["In", "2a", 0, 0, 0]], "relaxed_in": "r²SCAN", "starting_structure": "a calculated one from the Alexandria database"}, "ground_state": {"method": "r²SCAN", "program": "dft", "energy_above_hull_meV_per_atom": 77, "magnetic_order": "none"}, "notes_on_the_results": {"notes": ["The plasma frequency is 2.77 eV along b, 2.55 at 2° from [101] and 2.24 at 12° from [10−1], with a root mean square of 2.53. On their own k-mesh, these sums have 0.69 states per eV and atom at the Fermi level.", "The resistivity times λ is 22.4 × 10⁻¹⁶ Ω m² along b, 27.2 at 12° from [101] and 33.0 at 22° from [10−1], with a harmonic mean of 26.8."]}, "run_times": {"this_property": ["r²SCAN single point with band energies, 7 runs (9 atoms, 180 k-points): from 22 s (bands at 85 k-points) to 62 s (bands at 1,640 k-points) on 16 vCPUs (Intel Xeon), summing to 4.6 min.", "BoltzTraP2, band interpolation and Boltzmann transport, 4 runs (9 atoms, 7 bands): from 3 s (85 irreducible k-points) to 12 s (1,640 irreducible k-points) on 4 vCPUs (AMD EPYC), summing to 22 s.", "Together these used 75 vCPU-minutes."]}}